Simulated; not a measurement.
{"formula": "SrBi2S4", "space_group": "Cmcm", "property": "band gap", "method": {"name": "HSE06, without phonons or spin–orbit coupling, but for the values that name the coupling", "program": "dft", "known_error": "In our tests on 56 compounds of Tl, Pb or Bi, HSE06 without spin–orbit coupling missed the measured gap by 0.5 eV on average, and was usually too wide."}, "notes": ["The change that spin–orbit coupling makes to the gap is from HSE06 made self-consistent with it.", "The gap with the coupling is the one to compare with measurement.", "In our tests on 16 gaps under 4 eV, HSE06 with the coupling was 0.2 eV narrower than measured on average, and it can be 1 eV narrower in an ionic crystal.", "Coordinates of k are in the reciprocal axes of the conventional cell.", "The remaining notes are on the crystal's structure and ground state.", "The ground state's two gaps alone don't show whether spin–orbit coupling has inverted the bands."], "caution": "The crystal's structure or ground state is in some doubt; see the notes after the results.", "values": {"band_gap_eV": 1.56, "gap_type": "direct", "valence_top_at": "zone-boundary point k = (0, 1, 0)", "conduction_bottom_at": "zone-boundary point k = (0, 1, 0)", "least_direct_gap_eV": 1.56, "band_gap_with_spin_orbit_eV": 0.73, "least_direct_gap_with_spin_orbit_eV": 0.73}, "structure": {"cell": {"a": 4.02, "b": 13.28, "c": 13.633}, "sites": [["Sr", "4c", 0, 0.114, 0.25], ["Bi", "8f", 0, 0.3662, 0.0719], ["S", "4a", 0, 0, 0], ["S", "4c", 0, 0.4552, 0.25], ["S", "8f", 0, 0.272, 0.6184]], "relaxed_in": "r²SCAN+rVV10", "starting_structure": "a calculated one from the Alexandria database"}, "ground_state": {"method": "r²SCAN+rVV10", "program": "dft", "energy_above_hull_meV_per_atom": 21, "band_gap_eV": 1.28, "band_gap_with_spin_orbit_eV": 0.51, "magnetic_order": "none"}, "notes_on_the_results": {"notes": ["The remaining notes are on the crystal's structure and ground state.", "Another structure of this formula, one built by analogy with a form of PbBi₂S₄, in space group Pnma, lies 20 meV per atom below the crystal."]}, "run_times": {"this_property": ["HSE06 single point with band energies, 3 runs (14 atoms): from 14 s (12 k-points, bands at 5 k-points) to 30 s (40 k-points, bands at 5 k-points) on 16 vCPUs (AMD EPYC), summing to 68 s.", "HSE06+SOC single point (14 atoms, 48 k-points): 3.7 min on 16 vCPUs (AMD EPYC).", "Together these used 78 vCPU-minutes."]}}